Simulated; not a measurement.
{"formula": "DyNiSb", "space_group": "F-43m", "property": "the gap in a hybrid whose share of exact exchange follows the crystal's screening", "method": {"name": "a dielectric-dependent hybrid, starting from the crystal as relaxed in r²SCAN", "program": "dft", "run_in": "DD-r²SCANH", "in_general": "DD-r²SCANH is r²SCAN with a share 1/ε∞ of exact exchange at every range. Elements beyond Ni bring spin–orbit coupling, except beside some lanthanides. Zero-point motion, narrowing wide gaps by up to 1 eV, is omitted. Allowing for both, over 39 solids (Riemelmoser et al., 2026, Nat. Commun. 17, 8323) its mean error was 0.1 eV for gaps under 4.5 eV and 0.4 above. HSE06 rivals it only below 2 eV. The DFT code gives the permittivity and the levels, and our own scripts find the band edges among them.", "caveats": ["This hybrid has no fitted number, but its authors chose r²SCAN as its base by agreement with measured band gaps, and this crystal may have been among those compared.", "Our PAW files hold the 4f electrons of Dy in the core, as those of a trivalent ion, so its 4f moments and levels are left out unless a method treats that shell by name."]}, "notes": ["The DFT code calculated the crystal as relaxed in r²SCAN, with no atom moved, in the dielectric-dependent hybrid DD-r²SCANH, which here is r²SCAN with 6.0% exact exchange at every range.", "That share is the inverse of the electronic permittivity, which by perturbation theory in r²SCAN is 16.8.", "The 4f electrons of Dy are held in the core, so this is the gap between the other bands, and any 4f level inside it is missed. The hybrid's stated error wasn't measured on such crystals."], "structure": {"cell": {"a": 6.309}, "sites": [["Dy", "4a", 0, 0, 0], ["Ni", "4c", 0.25, 0.25, 0.25], ["Sb", "4b", 0.5, 0.5, 0.5]], "relaxed_in": "r²SCAN", "starting_structure": "a measured one from the Crystallography Open Database"}, "values": {"band_gap_by_DD-r²SCANH_in_eV": 0.58, "excess_of_the_least_direct_gap_over_the_band_gap_by_DD-r²SCANH_in_eV": 0.95, "electronic_permittivity_by_r²SCAN": 16.8}, "notes_on_the_results": {"notes": ["Band gap in DD-r²SCANH, without spin–orbit coupling: 0.58 eV, indirect, from Γ to X. The least direct gap is 1.53 eV, at a point near k = (0.17, 0.06, 0). Here k is in the reciprocal axes of the conventional cell.", "The DFT code can't include spin–orbit coupling with that core, and with Sb present the coupling may narrow the gap by some tenths of an eV or more."]}, "run_times": {"this_calculation": ["r²SCAN DFPT permittivity and Born charges with their ground state (3 atoms, 7×7×7 k-mesh, 10×10×10 non-uniform k-mesh for the field's response in a reduced basis): 78 s on 4 vCPUs (Intel Xeon).", "r²SCAN-based global hybrid single point (3 atoms, 6×6×6 k-mesh): 5 s on 16 vCPUs (AMD EPYC).", "r²SCAN-based global hybrid single point with band energies (3 atoms, 6×6×6 k-mesh, bands at 1 k-point): 10 s on 16 vCPUs (AMD EPYC).", "Together these used 9.2 vCPU-minutes."]}}